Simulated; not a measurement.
{"formula": "La6RhIr3", "space_group": "P2_1/m", "property": "orbital make-up of the electronic states", "method": {"name": "r²SCAN, with Löwdin's projections of the states", "program": "our DFT code", "known_error": "In our tests on 61 crystals, our DFT code and VASP agreed within 0.05 eV on a centre and 1 point on a share nine times in ten, but another choice of orbitals often changes a share by 10 to 60% of itself, and typically moves a centre by 0.1 eV, or by 0.3 for an early metal's d and 0.7 for a metal's p."}, "notes": ["Our DFT code projects the states on free atoms' orbitals, made orthogonal by Löwdin's method, and our own script averages over energy, so counts and shares are approximate.", "A shell's centre is the mean energy of the middle 80% of its filled states, over all its element's atoms, and its marks are the means around their 10% and 90% points. Its count includes its share of the bonds, so a formally empty shell has one too.", "Energies are from the Fermi level, and states are counted down to −12 eV, or −17 for La 5d. A shell may have gaps between its marks, so its centre is a mean and needn't be a level. Weight in a distant band can pull a mark far out, and the centre too.", "Densities of states are of both spins, and are converged to about 5%, except beside narrow peaks and in dips. Those at the Fermi level are averaged over about 0.1 eV, so beside a steep edge they take in its tail.", "The rest of the states lies in shells that aren't named, such as most elements' outer s, or in no orbital, as between the atoms. Most metals' empty p shells aren't projected on, so their neighbours' counts and shares take in part of that weight.", "The d shell of La is wide enough to take in part of the neighbours' states, so its weight in the filled states and at the Fermi level can be too high.", "The f shell of La is empty in the free atom, so its count is mixed in from other states, and its weight in the filled states and at the Fermi level depends much on the projection.", "These states are calculated without spin–orbit coupling, which would split Ir 5d."], "values": {"filled_shells": {"La 5d": {"electrons_per_atom": 2.1, "centre_eV": -2.33, "lower_mark_eV": -3.6, "upper_mark_eV": -0.4}, "La 4f": {"electrons_per_atom": 0.2, "centre_eV": -2.22, "lower_mark_eV": -3.2, "upper_mark_eV": -0.6}, "Rh 4d": {"electrons_per_atom": 8.4, "centre_eV": -2.09, "lower_mark_eV": -2.8, "upper_mark_eV": -1.6}, "Ir 5d": {"electrons_per_atom": 8.0, "centre_eV": -2.67, "lower_mark_eV": -3.4, "upper_mark_eV": -2.0}}, "states_at_the_fermi_level_per_eV_per_atom": 0.53, "mean_states_per_eV_per_atom_in_ranges_from_the_fermi_level": {"−1.5 to 0 eV": 0.42, "−0.3 to 0 eV": 0.52, "0 to 0.3 eV": 0.63, "0 to 1.5 eV": 1.07}, "shares_at_the_fermi_level_percent": {"La 5d": 62, "Ir 5d": 6, "La 4f": 6, "Rh 4d": 3, "the rest": 23}, "states_at_the_fermi_level_per_eV_per_atom_of_its_element": {"La 5d": 0.55, "La 4f": 0.051, "Rh 4d": 0.18, "Ir 5d": 0.1}}, "structure": {"cell": {"a": 11.949, "b": 4.213, "c": 12.159, "beta": 110.02}, "sites": [["La", "2e", 0.0491, 0.25, 0.3981], ["La", "2e", 0.1008, 0.25, 0.9401], ["La", "2e", 0.3976, 0.25, 0.5543], ["La", "2e", 0.5731, 0.25, 0.9021], ["La", "2e", 0.7173, 0.25, 0.2409], ["La", "2e", 0.7606, 0.25, 0.7263], ["Rh", "2e", 0.4532, 0.25, 0.3134], ["Ir", "2e", 0.0646, 0.25, 0.1691], ["Ir", "2e", 0.3402, 0.25, 0.9211], ["Ir", "2e", 0.7983, 0.25, 0.4942]], "relaxed_in": "r²SCAN", "starting_structure": "a calculated one from the Alexandria database"}, "ground_state": {"method": "r²SCAN", "program": "our DFT code", "energy_above_hull_meV_per_atom": 21, "magnetic_order": "none"}, "notes_on_the_results": {"notes": ["Within 1.5 eV of the Fermi level the density of states, per eV and atom and averaged over about 0.1 eV, is highest (1.45) at the upper end of that range. Within 1.5 eV of the Fermi level it is lowest (0.12) at −1.30 eV."]}, "run_times": {"this_property": ["Our DFT code, r²SCAN single point with density of states (20 atoms, 108 k-points, 576-point k-mesh for the density of states): 4.0 min on 16 vCPUs (Intel Xeon)."]}}